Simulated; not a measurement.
{"formula": "Cu2SbTe", "space_group": "P-6m2", "property": "Mössbauer parameters", "of": {"nucleus": "121Sb"}, "method": {"name": "r²SCAN", "program": "dft", "known_error": "In our tests its isomer shifts missed 16 measured ones by 0.5 mm/s on average, and its quadrupole couplings missed 83 measured ones of various elements, three of them Sb's, by 10% in the median."}, "notes": ["The parameters are for atoms at rest. Velocities are for the γ ray of 37.13 keV. The coupling is eQVzz, for the ground level's tabulated quadrupole moment Q of −543 mb (Stone, IAEA, INDC(NDS)-0833, 2021).", "The isomer shift is against InSb, from the density at the nucleus by a straight line that is fitted to the measured shifts of 16 sites. In our tests that line put InSb itself at +0.47 mm/s, and not at zero. How well it ranks similar crystals hasn't been tested.", "Spin–orbit coupling is left out, which can move the gradients at and beside Sb and Te. In our tests it moved some heavy elements' by next to nothing, and Bi's in Bi₂Se₃ by over half."], "values": {"sites": {"Sb": {"isomer_shift_mm_per_s": -2.14, "quadrupole_coupling_mm_per_s": -2.59, "Vzz_1e21_V_per_m2": 5.92, "asymmetry": 0, "Vzz_axis": "along c"}}}, "structure": {"cell": {"a": 4.185, "c": 5.26}, "sites": [["Cu", "2g", 0, 0, 0.2422], ["Sb", "1c", "1/3", "2/3", 0], ["Te", "1f", "2/3", "1/3", 0.5]], "relaxed_in": "r²SCAN", "starting_structure": "a calculated one from the Alexandria database"}, "ground_state": {"method": "r²SCAN", "program": "dft", "energy_above_hull_meV_per_atom": 103, "magnetic_order": "none"}, "notes_on_the_results": {"notes": ["By Löwdin's projections, Sb's valence shell holds 1.85 s and 3.56 p electrons, of which the p orbital along the axis of Vzz holds 1.14 electrons, and the two across it 1.21 each on average. These counts move charge from anions to cations, so they compare only between sites with like neighbours, and to about 0.03 electron. In our tests an imbalance of under 0.2 electron followed the gradient poorly. In a few test crystals an s electron was worth about −19 mm/s of shift, and a p electron +1."]}, "run_times": {"this_property": ["r²SCAN single point with electric field gradients (4 atoms, 15,309 k-points): 22 s on 16 vCPUs (AMD EPYC).", "r²SCAN single point with electric field gradients (4 atoms, 6,400 k-points): 37 s on 4 vCPUs (AMD EPYC).", "r²SCAN single point (4 atoms, 3,328 k-points): 29 s on 4 vCPUs (AMD EPYC).", "Together these used 10 vCPU-minutes."]}}